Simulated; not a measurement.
{"formula": "CaAgP", "space_group": "P2_1/m", "property": "band gap", "method": {"name": "HSE06, without phonons or spin–orbit coupling, but for the values that name the coupling", "program": "dft", "known_error": "In our tests on 80 compounds of Cu or Ag, HSE06 missed the measured gap by 0.35 eV on average, and was usually too narrow."}, "notes": ["The change that spin–orbit coupling makes to the gap is from HSE06 made self-consistent with it."], "values": {"band_gap_eV": 0.58, "gap_type": "direct", "valence_top_at": "Γ", "conduction_bottom_at": "Γ", "least_direct_gap_eV": 0.58, "band_gap_with_spin_orbit_eV": 0.58, "least_direct_gap_with_spin_orbit_eV": 0.58}, "structure": {"cell": {"a": 7.084, "b": 4.185, "c": 12.104, "beta": 90.23}, "sites": [["Ca", "2e", 0.0321, 0.25, 0.1222], ["Ca", "2e", 0.1591, 0.25, 0.4183], ["Ca", "2e", 0.5336, 0.25, 0.2084], ["Ag", "2e", 0.1351, 0.25, 0.7071], ["Ag", "2e", 0.5041, 0.25, 0.5882], ["Ag", "2e", 0.6412, 0.25, 0.9583], ["P", "2e", 0.253, 0.25, 0.919], ["P", "2e", 0.7509, 0.25, 0.4134], ["P", "2e", 0.7593, 0.25, 0.7497]], "relaxed_in": "r²SCAN", "starting_structure": "a calculated one from the Alexandria database"}, "ground_state": {"method": "r²SCAN", "program": "dft", "energy_above_hull_meV_per_atom": 7, "band_gap_eV": 0.27, "magnetic_order": "none"}, "notes_on_the_results": {"notes": ["The remaining notes are on the crystal's structure and ground state.", "The crystal lies 7 meV per atom above another structure of this formula, a measured one (COD 7209300) in space group P-62m."]}, "run_times": {"this_property": ["HSE06 single point with band energies, 2 runs (18 atoms, 48 k-points): 32 s (bands at 1 k-point) and 36 s (bands at 5 k-points) on 32 vCPUs (AMD EPYC).", "HSE06 single point with band energies, 2 runs (18 atoms, 12 k-points): 17 s (bands at 3 k-points) and 20 s (bands at 5 k-points) on 16 vCPUs (AMD EPYC).", "r²SCAN+SOC single point with band energies (18 atoms, 30 k-points, with a search for the band edges over many further k-points): 26 s on 16 vCPUs (AMD EPYC).", "HSE06+SOC single point (18 atoms, 12 k-points): 81 s on 16 vCPUs (AMD EPYC).", "HSE06+SOC single point with band energies (18 atoms, 12 k-points, bands at 5 k-points): 83 s on 32 vCPUs (AMD EPYC).", "Together these used 2.0 vCPU-hours."]}}